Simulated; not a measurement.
{"formula": "Mg3Cu2Ga9", "space_group": "Immm", "property": "relaxed structure and formation energy", "method": {"name": "r²SCAN", "program": "dft", "known_error": "On alloys and other crystals with few anions or none in our tests, it missed measured formation enthalpies by 0.05 eV per atom and volumes by 1.5% on average. Its competing phases and elements may have used any of our builds. Put on one zero, their energies agreed within 0.13 meV per atom in nine of ten, but about one magnetic run in fifty ended in another state."}, "notes": ["The hull is built from a list of measured and predicted phases of these elements, in the same method. Most of those were relaxed by a learned potential and then loosely by DFT, which in a few left the potential's cell as it was.", "In our tests the cohesive energies of 22 transition metals missed by 0.4 eV per atom on average, and a compound carries its elements' errors in proportion.", "The states at the Fermi level are averaged over about 0.1 eV.", "A label such as Mg1 counts that element's sites, in the structure's order.", "The formation energy is relative to hcp Mg, fcc Cu and α-Ga.", "Our list of phases has no other structure of this formula, so none was compared."], "values": {"formation_energy_eV_per_atom": -0.096, "energy_above_hull_meV_per_atom": 48, "cohesive_energy_eV_per_atom": 2.84, "band_gap_eV": 0.0, "states_at_fermi_level_per_eV_per_atom": 0.27, "unenhanced_sommerfeld_coefficient_mJ_per_K2_per_mol_of_atoms": 0.65, "density_g_per_cm3": 5.84, "volume_Å3_per_atom": 16.81, "magnetic_order": "none", "dimensions_of_bonding": 3, "is_polar": false, "nearest_neighbours_Å": {"Ga–Ga": 2.52, "Cu–Ga": 2.56, "Mg–Cu": 2.91, "Mg–Ga": 2.97}, "neighbours": {"Mg1": "12 Ga (8 at 2.99 and 4 at 3.27 Å) and 2 Mg at 3.64 Å", "Mg2": "2 Cu at 2.91 Å, 12 Ga (10 at 2.97 to 3.04 and 2 at 3.49 Å) and 1 Mg at 3.64 Å", "Cu": "8 Ga (2 at 2.56, 4 at 2.61 and 2 at 2.74 Å) and 2 Mg at 2.91 Å", "Ga1": "4 Ga at 2.63 Å, 4 Cu at 2.74 Å and 4 Mg at 3.04 Å [cuboctahedron]", "Ga2": "4 Ga (2 at 2.58, 1 at 2.62 and 1 at 2.63 Å), 2 Cu at 2.61 Å and 4 Mg (2 at 2.97, 1 at 3.27 and 1 at 3.49 Å) [3 more Ga at 3.24 to 3.43 Å]", "Ga3": "4 Ga (1 at 2.52, 2 at 2.58 and 1 at 2.62 Å), 1 Cu at 2.56 Å and 4 Mg (2 at 2.99 and 2 at 3.02 Å)"}, "shortest_distances_of_other_pairs_Å": {"Cu–Cu": 3.67}, "lowest_mixture_of_other_formulas": [{"formula": "Mg2Ga5", "space_group": "I4/mmm", "share_of_atoms": 0.5, "formation_energy_eV_per_atom": -0.137, "structure_is_from": "the Materials Project"}, {"formula": "MgCuGa2", "space_group": "Cmcm", "share_of_atoms": 0.286, "formation_energy_eV_per_atom": -0.187, "structure_is_by_analogy": true}, {"formula": "CuGa2", "space_group": "Fm-3m", "share_of_atoms": 0.214, "formation_energy_eV_per_atom": -0.099, "structure_is_by_analogy": true}], "energy_above_that_mixture_meV_per_atom": 48}, "structure": {"cell": {"a": 4.056, "b": 9.829, "c": 11.807}, "sites": [["Mg", "2a", 0, 0, 0], ["Mg", "4i", 0, 0, 0.3087], ["Cu", "4h", 0, 0.1869, 0.5], ["Ga", "2d", 0.5, 0, 0.5], ["Ga", "8l", 0, 0.2888, 0.1372], ["Ga", "8l", 0, 0.3719, 0.3479]], "relaxed_in": "r²SCAN", "before_relaxation": {"source": "a calculated one from the Alexandria database", "space_group": "Immm", "cell": {"a": 4.336, "b": 9.568, "c": 11.837}, "sites": [["Mg", "2a", 0, 0, 0], ["Mg", "4i", 0, 0, 0.2903], ["Cu", "4h", 0, 0.1513, 0.5], ["Ga", "2d", 0.5, 0, 0.5], ["Ga", "8l", 0, 0.2861, 0.1445], ["Ga", "8l", 0, 0.3655, 0.3621]]}}, "notes_on_the_results": {"notes": ["DFT reaches this structure both by itself and after a learned potential has taken the relaxation's first steps. No distortion of lower symmetry was looked for, except any that an order of spins or orbitals brings, so the crystal may be unstable against one.", "The CuGa₂ in the mixture lies 21 meV per atom below a measured form, which is in space group P4/mmm (COD 1524302).", "No moments survive from a start with parallel spins."]}, "run_times": {"relaxation_and_ground_state": ["The learned potential PET-MAD, first guess at the structure, which DFT may not use (14 atoms): 12 s on 4 vCPUs (AMD EPYC).", "r²SCAN single point, 4 runs (14 atoms): from 12 s (135 k-points, light settings) to 20 s (135 k-points, spin-polarised, light settings) on 4 vCPUs (AMD EPYC), summing to 63 s.", "r²SCAN single point (14 atoms, 375 k-points): 12 s on 16 vCPUs (AMD EPYC).", "r²SCAN relaxation, 4 runs (14 atoms): from 8 s (72 k-points, 5 steps) to 20 s (375 k-points, 6 steps) on 16 vCPUs (AMD EPYC), summing to 64 s.", "r²SCAN single point with band energies (14 atoms, 192 k-points, bands at 166 k-points): 17 s on 16 vCPUs (AMD EPYC).", "Together these used 30 vCPU-minutes."]}}